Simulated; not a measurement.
{"formula": "Ag5Te4", "space_group": "P-1", "property": "Bader charges", "method": {"name": "r²SCAN, with Bader's analysis of the density", "program": "our DFT code", "known_error": "In our tests on over 100 crystals, our DFT code's and VASP's mean charges of an element differed by 0.01 e in the median, and by about 0.3 e at most, in perchlorates, where our DFT code's match a calculation with all the electrons."}, "notes": ["Sites are numbered by element in the order of the structure's list, and are given only where an element's atoms differ by 0.05 e or more.", "A Bader charge is not an oxidation state: in a salt it's usually smaller, and in an alloy it also counts how the atoms share the space.", "Our own script averages the atoms' charges, and gives any maximum of the density on a bond between two like atoms of a non-metal or metalloid to those atoms.", "Electrons between the atoms, as in an electride, count as an atom's unless the density has a maximum there.", "The values leave out spin–orbit coupling.", "The remaining notes are on the crystal's structure and ground state.", "Another structure of this formula, one from Alexandria in space group I4/m, lies 28 meV per atom below the crystal."], "caution": "The crystal's structure or ground state is in some doubt; see the notes after the results.", "values": {"mean_charges_e": {"Ag": 0.17, "Te": -0.21}, "charges_of_unlike_sites_e": {"Ag1": 0.14, "Ag2": 0.17, "Ag3": 0.19, "Te1": -0.11, "Te2": -0.31}, "mean_basin_volumes_Å3": {"Ag": 20.4, "Te": 29.9}}, "structure": {"cell": {"a": 5.65, "b": 6.207, "c": 6.845, "alpha": 88.4, "beta": 72.11, "gamma": 75.95}, "sites": [["Ag", "1a", 0, 0, 0], ["Ag", "2i", 0.2488, 0.5706, 0.164], ["Ag", "2i", 0.4939, 0.1721, 0.3418], ["Te", "2i", 0.039, 0.7847, 0.5861], ["Te", "2i", 0.2995, 0.2879, 0.8098]], "relaxed_in": "r²SCAN", "starting_structure": "a calculated one from the Alexandria database"}, "ground_state": {"method": "r²SCAN", "program": "our DFT code", "energy_above_hull_meV_per_atom": 104, "magnetic_order": "none"}, "notes_on_the_results": {"notes": ["The remaining notes are on the crystal's structure and ground state.", "Started from a learned potential's guess instead, DFT relaxes the crystal into another form, with space group P-1 and 26.73 Å³ per atom, which is 74 meV per atom lower, and which the energy above the hull doesn't count."]}, "run_times": {"this_property": ["Our DFT code, r²SCAN single point with Bader charges (9 atoms, 432 k-points): 41 s on 16 vCPUs (Intel Xeon)."]}}